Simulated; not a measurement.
{"formula": "Sr2RhPdGa4", "space_group": "Amm2", "property": "Bader charges", "method": {"name": "r²SCAN, with Bader's analysis of the density", "program": "our DFT code", "known_error": "In our tests on over 100 crystals, our DFT code's and VASP's mean charges of an element differed by 0.01 e in the median, and by about 0.3 e at most, in perchlorates, where our DFT code's match a calculation with all the electrons."}, "notes": ["A Bader charge is not an oxidation state: in a salt it's usually smaller, and in an alloy it also counts how the atoms share the space.", "Our own script averages the atoms' charges, and gives any maximum of the density on a bond between two like atoms of a non-metal or metalloid to those atoms.", "Electrons between the atoms, as in an electride, count as an atom's unless the density has a maximum there."], "structure": {"cell": {"a": 7.337, "b": 4.198, "c": 11.173}, "sites": [["Sr", "2a", 0, 0, 0], ["Sr", "2b", 0.5, 0, 0.1048], ["Rh", "2a", 0, 0, 0.2693], ["Pd", "2b", 0.5, 0, 0.8327], ["Ga", "4c", 0.1872, 0, 0.7256], ["Ga", "4c", 0.3039, 0, 0.3793]], "relaxed_in": "r²SCAN", "starting_structure": "a calculated one from the Open Quantum Materials Database"}, "values": {"mean_charges_e": {"Sr": 1.36, "Rh": -1.18, "Pd": -1.1, "Ga": -0.11}, "mean_basin_volumes_Å3": {"Sr": 19.8, "Rh": 23.1, "Pd": 23.1, "Ga": 21.6}}, "ground_state": {"method": "r²SCAN", "program": "our DFT code", "energy_above_hull_meV_per_atom": 50, "magnetic_order": "none"}, "run_times": {"this_property": ["Our DFT code, r²SCAN single point with Bader charges (8 atoms, 540 k-points): 52 s on 4 vCPUs (AMD EPYC)."]}}